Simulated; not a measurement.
{"formula": "C9H10HoN3O9", "space_group": "P-1", "property": "relaxed structure and formation energy", "method": {"name": "r²SCAN+rVV10", "program": "our DFT code", "known_error": "On molecular and organic crystals with hydrogen in our tests, none with a Hubbard U, it put 14 formation energies 0.1 eV per atom below their measured enthalpies, and made volumes 5% too small, on average. Its competing phases and elements may have used any of our builds. Put on one zero, their energies agreed within 0.13 meV per atom in nine of ten, but about one magnetic run in fifty ended in another state."}, "notes": ["The hull is built from a list of measured and predicted phases of these elements, in the same method. Most of those were relaxed by a learned potential and then loosely by DFT, which in a few left the potential's cell as it was.", "The formation energy leaves out zero-point energy, which matters with so much hydrogen, and in our tests those of compounds rich in N–H bonds lay 0.06 to 0.19 eV per atom below their measured enthalpies.", "An organic compound can lie far above the hull and still keep, since its bonds change only over high barriers.", "The groups are judged by their atoms' distances, and leave out bonds to metals.", "A label such as C1 counts that element's sites, in the structure's order.", "Our list of phases has no other structure of this formula, so none was compared.", "Ho is calculated as trivalent, with its 4f electrons held in the core, so their moment and levels are left out. Its PAW file is pslibrary's, regenerated with an added f projector that was set by agreement with VASP.", "Holding 4f in the core leaves false steps in formation energy from one lanthanide to the next. In our tests against measurement, and relative to La₂O₃, the sesquioxides in plain r²SCAN are bound too weakly by 0.4 eV for each Pr, 0.25 for Nd and 0.1 for Sm, and too strongly by up to 0.1 for Tb to Er and 0.2 for Tm. Gd's and Lu's, with 4f in the valence, are 0.15 and 0.2 too weak on that scale. The steps are smaller in alloys. The energy above the hull mostly cancels these steps. A frozen 4f shell overstates the lanthanides' contraction. In our r²SCAN tests against measured cells, insulators' volumes were typically 2% too large with Pr or Nd and 1 to 2% too small with Dy to Tm, against 0.5% too large with Y, La or Lu.", "The gap in r²SCAN+rVV10 is usually too narrow, but the 4f levels that are left out, above all Pr's and Tb's, can really lie inside a wide gap, and make the real one narrower still."], "values": {"formation_energy_eV_per_atom": -0.892, "energy_above_hull_meV_per_atom": 152, "band_gap_eV": 3.48, "gap_is_direct": false, "least_direct_gap_eV": 3.49, "density_g_per_cm3": 2.51, "volume_Å3_per_atom": 9.71, "magnetic_order_without_4f_moments": "none", "covalent_groups_of_non_metals_per_formula_unit": {"C2O4": 1, "C7H4N3O2": 1, "H2O": 3}, "dimensions_of_bonding": 2, "is_polar": false, "nearest_neighbours_Å": {"O–H": 0.97, "N–H": 1.03, "C–H": 1.08, "C–O": 1.24, "N–N": 1.3, "C–N": 1.35, "C–C": 1.38, "Ho–O": 2.22}, "neighbours": {"Ho": "8 O at 2.22 to 2.39 Å", "C1, C2 and C9": "2 O at 1.24 to 1.27 Å (122 to 127° apart) and 1 C at 1.49 to 1.55 Å", "C3": "3 C (1 at 1.39, 1 at 1.42 and 1 at 1.49 Å)", "C4, C5 and C6": "1 H at 1.08 Å and 2 C at 1.38 to 1.42 Å (C–C–C 116 to 122°)", "C7 and C8": "1 N at 1.35 to 1.37 Å and 2 C at 1.39 to 1.41 Å", "O1, O2, O3, O4, O7 and O9": "1 C at 1.24 to 1.27 Å and 1 Ho at 2.22 to 2.39 Å", "O5": "2 H at 0.97 Å (105° apart)", "O6 and O8": "2 H at 0.98 to 0.99 Å (105 to 108° apart) and 1 Ho at 2.37 to 2.38 Å", "N1": "2 N at 1.30 and 1.34 Å (109° apart)", "N2": "1 N at 1.30 Å and 1 C at 1.37 Å (N–N–C 108°)", "N3": "1 H at 1.03 Å, 1 N at 1.34 Å and 1 C at 1.35 Å (N–N–C 111°)", "H1, H2 and H4": "1 O at 0.97 to 0.98 Å, facing 1 O at 1.79 to 1.85 Å (O–H···O 154 to 172°)", "H3, H5 and H8": "1 C at 1.08 Å", "H6 and H9": "1 O at 0.98 to 0.99 Å, facing 1 N at 1.80 to 1.91 Å (O–H···N 168 to 178°)", "H7": "1 O at 0.98 Å, facing 1 O at 1.72 Å (O–H···O 162°)", "H10": "1 N at 1.03 Å, facing 1 O at 1.83 Å (N–H···O 160°)"}, "lowest_mixture_of_other_formulas": [{"formula": "NH4CH2O2N", "space_group": "Ibam", "share_of_atoms": 0.322, "formation_energy_eV_per_atom": -0.731, "structure_is_from": "the Materials Project"}, {"formula": "NH4HCO3", "space_group": "Pccn", "share_of_atoms": 0.273, "formation_energy_eV_per_atom": -0.965, "structure_is_from": "the Materials Project"}, {"formula": "Ho2(CO3)3", "space_group": "I2_13", "share_of_atoms": 0.219, "formation_energy_eV_per_atom": -2.484, "structure_is_by_analogy": true}, {"formula": "C", "share_of_atoms": 0.178}, {"formula": "N2", "space_group": "P4_2/mnm", "share_of_atoms": 0.008, "formation_energy_eV_per_atom": -0.047, "structure_is_from": "the Materials Project"}], "energy_above_that_mixture_meV_per_atom": 152}, "structure": {"cell": {"a": 7.858, "b": 9.074, "c": 9.968, "alpha": 66.16, "beta": 72.96, "gamma": 81.34}, "sites": [["Ho", "2i", 0.1215, 0.4465, 0.2054], ["C", "2i", 0.024, 0.5896, 0.4561], ["C", "2i", 0.0718, 0.7734, 0.8876], ["C", "2i", 0.1847, 0.9113, 0.8435], ["C", "2i", 0.2226, 0.9465, 0.958], ["C", "2i", 0.2545, 0.9994, 0.6906], ["C", "2i", 0.33, 0.0705, 0.9233], ["C", "2i", 0.369, 0.1209, 0.6548], ["C", "2i", 0.4064, 0.1547, 0.7688], ["C", "2i", 0.4774, 0.4625, 0.9506], ["O", "2i", -0.0028, 0.7713, 0.7915], ["O", "2i", 0.0151, 0.3226, 0.4677], ["O", "2i", 0.0555, 0.6627, 0.0166], ["O", "2i", 0.0985, 0.6322, 0.3181], ["O", "2i", 0.1752, 0.9622, 0.3634], ["O", "2i", 0.1897, 0.4991, 0.7294], ["O", "2i", 0.3187, 0.429, 0.9787], ["O", "2i", 0.3362, 0.2359, 0.2813], ["O", "2i", 0.3956, 0.5589, 0.1514], ["N", "2i", 0.4444, 0.6866, 0.4587], ["N", "2i", 0.464, 0.2229, 0.5173], ["N", "2i", 0.4772, 0.7251, 0.3091], ["H", "2i", 0.0844, 0.037, 0.3207], ["H", "2i", 0.1151, 0.8616, 0.4286], ["H", "2i", 0.1629, 0.8741, 0.0758], ["H", "2i", 0.2442, 0.4598, 0.8147], ["H", "2i", 0.2256, 0.972, 0.6034], ["H", "2i", 0.2756, 0.5645, 0.6383], ["H", "2i", 0.2968, 0.125, 0.3212], ["H", "2i", 0.3546, 0.0997, 1.0109], ["H", "2i", 0.3965, 0.2387, 0.3543], ["H", "2i", 0.4198, 0.6646, 0.2668]], "relaxed_in": "r²SCAN+rVV10", "before_relaxation": {"source": "a measured one from the Crystallography Open Database", "space_group": "P-1", "cell": {"a": 8.018, "b": 9.348, "c": 10.09, "alpha": 66.76, "beta": 72.96, "gamma": 83.52}, "sites": [["Ho", "2i", 0.1219, 0.4474, 0.205], ["C", "2i", 0.0276, 0.5867, 0.4569], ["C", "2i", 0.0765, 0.7665, 0.8904], ["C", "2i", 0.1878, 0.905, 0.8466], ["C", "2i", 0.223, 0.9427, 0.9603], ["C", "2i", 0.2568, 0.9918, 0.6966], ["C", "2i", 0.3279, 0.0659, 0.926], ["C", "2i", 0.368, 0.1154, 0.6606], ["C", "2i", 0.4031, 0.1506, 0.7725], ["C", "2i", 0.4771, 0.4615, 0.9519], ["O", "2i", 0.0003, 0.7644, 0.7975], ["O", "2i", 0.008, 0.3279, 0.4685], ["O", "2i", 0.0635, 0.6575, 0.0161], ["O", "2i", 0.1051, 0.627, 0.3208], ["O", "2i", 0.1739, 0.9671, 0.3513], ["O", "2i", 0.1872, 0.5025, 0.7304], ["O", "2i", 0.3204, 0.4279, 0.9807], ["O", "2i", 0.3245, 0.2403, 0.2847], ["O", "2i", 0.3989, 0.5595, 0.1485], ["N", "2i", 0.4495, 0.6895, 0.4541], ["N", "2i", 0.4615, 0.2179, 0.5227], ["N", "2i", 0.4829, 0.728, 0.305], ["H", "2i", 0.0759, 0.0072, 0.3709], ["H", "2i", 0.1241, 0.8833, 0.4168], ["H", "2i", 0.1733, 0.8819, 0.0605], ["H", "2i", 0.2304, 0.4597, 0.8035], ["H", "2i", 0.231, 0.9697, 0.6226], ["H", "2i", 0.2679, 0.5467, 0.6533], ["H", "2i", 0.2892, 0.1475, 0.316], ["H", "2i", 0.3481, 0.0918, 0.9999], ["H", "2i", 0.3831, 0.2449, 0.3398], ["H", "2i", 0.4382, 0.682, 0.2645]]}}, "measured": ["Measured at an unlisted temperature: a = 8.018 Å, b = 9.348 Å, c = 10.090 Å, α = 66.76°, β = 72.96° and γ = 83.52° (Inorganica Chimica Acta 400, 239, 2013; COD 1516956). The relaxed volume is 6.5% smaller. In the measured cell, the relaxed fractional coordinates put every atom but H within 0.12 Å of its measured place, and every H within 0.46 Å. A measured place of H is often rough, above all where it was found with X-rays, which hardly see H and put it too near the atom that it is bonded to."], "notes_on_the_results": {"notes": ["DFT reaches this structure both by itself and after a learned potential has taken the relaxation's first steps. No distortion of lower symmetry was looked for, except any that an order of spins or orbitals brings, so the crystal may be unstable against one.", "Its volume ends 7% smaller than in the measured structure from which it began. The calculation leaves out thermal and zero-point expansion.", "The strongest bonds, judged by their lengths, form layers and separate H₂O groups, and the shortest contact between those is O–H at 1.72 Å. Between atoms other than H it is O–O at 2.67 Å.", "The formation energy is relative to hcp Ho (taken without spin, though weak 5d moments would lower that metal by about 20 meV per atom in r²SCAN with 4f frozen), graphite, O₂ molecules, N₂ molecules and H₂ molecules.", "No moments survive from a start with parallel spins.", "The band gap is indirect, from the zone-boundary point k = (0.5, 0.5, 0.5) to the zone-boundary point k = (0, 0.5, 0.5). The least direct gap lies at the zone-boundary point k = (0.5, 0.5, 0.5). Here k is in the reciprocal axes of the conventional cell."]}, "run_times": {"relaxation_and_ground_state": ["The learned potential PET-OMat, first guess at the structure, which DFT may not use (64 atoms): 41 s on 4 vCPUs (AMD EPYC).", "Our DFT code, r²SCAN+rVV10 single point, 2 runs (64 atoms, 18 k-points, spin-polarised): 15 to 16 s each on 16 vCPUs (AMD EPYC).", "Our DFT code, r²SCAN+rVV10 relaxation, 4 runs (64 atoms): from 7 s (18 k-points, 2 steps) to 44 s (18 k-points, 13 steps) on 16 vCPUs (AMD EPYC), summing to 1.9 min.", "Our DFT code, r²SCAN+rVV10 single point with band energies, 2 runs (64 atoms, 18 k-points): 27 s (bands at 61 k-points) and 31 s (bands at 77 k-points) on 16 vCPUs (AMD EPYC).", "Together these used 57 vCPU-minutes."]}}